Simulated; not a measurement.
{"material": "amorphous SiO₂/largely crystalline HfO₂ with an oxide layer of 50% Nb and 50% Sc", "family": "dipole layers between amorphous silica and largely crystalline hafnia", "design": {"dopant": "Sc", "codopant": "Nb", "share": 50}, "added_cations_1e14_per_cm2": {"Nb": 3.63, "Sc": 3.63}, "method": "Learned potentials made this structure. NEP89 quenched the two films, and PET-MAD relaxed them, and then, with every mass set to 25 u, melted the middle of the stack at 5000 K, held it at 3200 K for 4.5 ps, cooled it to 1400 K in 9 ps and then to 100 K, and relaxed it. r²SCAN at 500 eV (PAW, Γ point, dipole correction) then relaxed it for up to 12 steps, towards 0.12 eV/Å. Atoms tagged 0 stayed where the potentials put them, and those tagged 2 moved as one body. The undoped stacks' and crystalline oxides' values were calculated beforehand in the DFT code, with the same PAW files. A threshold shift is the vacuum step of a blank, which is the same stack with a layer of HfO₂, less this stack's.", "check_against_measurements": "This method missed its check: for six elements, differences between mean shifts were 0.32 V off, where 0.25 was allowed and predicting no change gives 0.44. That supports a large change's direction, and not its size. The other quantities are unchecked. No measured shift was compared for Nb. Measured with Sc alone, in other stacks: −0.05 V for a whole film of its oxide, with fixed charge taken out (Adachi et al., ECS Transactions 11(4), 157, 2007).", "limits": "There is no silicon channel, gate metal or fixed charge, and the layer was put at the interface by hand. The potentials have no explicit long-range electrostatics. PET-MAD's energies favour large dipoles more than r²SCAN's do, so it probably exaggerates differences between layers. The slab's free faces can set its gap. The melt's height is fixed by an assumed volume for each oxide, which the added thickness mostly repeats.", "note": "This is one small glass. Its step scatters from glass to glass by 0.6 to 1.2 V, depending on the layer, so only the mean of many is a prediction. A state's shares are as the DFT code divides it among the atoms, and another division would give other shares.", "zero_of_the_shifts": "The blank only adds HfO₂ to HfO₂, which should shift nothing, yet its vacuum step lies 0.26 ± 0.05 V from that of the stack with no layer, for an unknown cause. So the zero of these shifts is unsure by about that much, and those from the blank were mostly more negative than the measured ones. This layer's mean shift is negative from the blank and positive from the stack with no layer, so the calculation doesn't show which way it moves a threshold.", "threshold_shift_of_all_cells_V": {"mean": -0.1, "standard_error": 0.065, "cells": 128, "mean_from_the_stack_with_no_layer": 0.164}, "r2SCAN": {"vacuum_step_hafnia_less_silica_eV": -0.401, "slab_gap_eV": 3.602, "highest_filled_state_shares": {"O": 0.93, "Si": 0.0, "Hf": 0.01, "Nb": 0.01, "Sc": 0.05}, "lowest_empty_state_shares": {"O": 0.31, "Si": 0.0, "Hf": 0.06, "Nb": 0.62, "Sc": 0.01}, "threshold_shift_V": -0.395, "largest_force_left_eV_per_angstrom": 0.094, "dopants": {"Nb": {"effective_coordination_number": 4.08, "oxygen_bond_angstrom": 1.913, "share_of_its_oxygens_on_Si": 0.0, "share_of_its_oxygens_on_Hf": 0.61}, "Sc": {"effective_coordination_number": 4.8, "oxygen_bond_angstrom": 2.086, "share_of_its_oxygens_on_Si": 0.0, "share_of_its_oxygens_on_Hf": 0.53}}, "Si_O_Si_bridges": 48, "oxygens_on_one_Si": 0, "O_O_bonds": 0}, "structure_from_the_learned_potentials": {"cell_angstrom": [10.5, 10.5, 29.0], "elements": "O Si O O Si O O O Si O O O Si Si O O Si O O Si Si Si O O O O O O O Si Si O O Si O Si Si O Si O O O O O O O Si O O Si O Si O Si O Si O O O Si O O O Si O O Si Si O O O O O O Hf O O Hf O Hf O Hf O O Hf O O O O O O Hf O O Hf Hf O O Hf O Hf O O O O O O Hf Hf Hf O Hf O Hf Hf O Hf O O O O Hf O O O Hf Hf O O Hf O O O Hf O O Hf O O O Hf O O O Nb Sc O Sc O Sc O O O O O O Sc Nb O O O O O O Nb O Nb O", "tags": "111010011110011110000000011011011100110100001000111110100110100100001011222122221211212122112121111122112111112221121122112212211222121112221221111111111111111111111111", "positions_angstrom": [[0.418, 8.448, 12.283], [9.707, 9.492, 11.898], [5.977, 6.191, 8.98], [5.727, 4.44, 7.198], [4.131, 8.211, 11.547], [9.86, 3.636, 5.798], [4.069, 10.345, 7.536], [7.545, 7.873, 10.307], [0.704, 1.594, 11.739], [6.853, 3.896, 9.58], [5.625, 8.009, 12.193], [3.89, 1.062, 5.194], [5.192, 7.603, 5.982], [6.145, 1.183, 10.75], [0.959, 4.705, 9.873], [3.246, 5.71, 8.969], [1.651, 5.972, 9.104], [2.062, 2.992, 5.546], [9.553, 6.292, 5.956], [6.739, 4.906, 8.355], [4.602, 10.347, 5.991], [10.162, 10.208, 6.424], [0.714, 2.523, 7.734], [4.682, 3.587, 5.11], [3.867, 2.398, 7.452], [8.273, 9.0, 12.538], [2.22, 1.286, 12.184], [0.279, 1.008, 5.626], [8.933, 2.339, 9.044], [8.511, 8.656, 9.251], [3.622, 2.554, 5.833], [1.411, 7.252, 10.104], [4.85, 1.541, 11.672], [6.97, 8.716, 11.579], [6.201, 0.14, 6.159], [4.479, 6.776, 8.826], [1.313, 7.23, 11.715], [0.596, 1.439, 10.14], [4.22, 1.172, 8.478], [3.201, 0.99, 9.725], [7.399, 4.626, 5.222], [4.439, 8.884, 5.284], [8.222, 4.952, 7.669], [5.248, 6.187, 5.187], [5.686, 1.347, 9.182], [1.017, 6.368, 7.663], [5.783, 4.693, 5.605], [9.318, 7.638, 8.291], [0.466, 5.87, 12.14], [0.131, 4.496, 11.276], [3.613, 9.712, 11.689], [3.466, 0.771, 11.32], [10.172, 0.488, 12.358], [8.778, 4.847, 6.122], [6.494, 10.141, 11.005], [7.301, 9.563, 6.661], [8.658, 9.953, 5.883], [0.495, 3.16, 12.12], [2.906, 7.299, 12.272], [10.303, 7.266, 7.047], [7.444, 2.056, 11.171], [10.142, 0.188, 7.978], [4.367, 7.405, 7.352], [8.134, 3.154, 10.193], [7.586, 9.566, 8.264], [0.325, 8.695, 6.393], [10.347, 1.604, 8.745], [0.586, 2.57, 6.118], [9.064, 4.275, 10.911], [6.732, 8.081, 6.259], [9.498, 9.48, 10.271], [4.252, 7.872, 9.981], [8.709, 9.39, 21.876], [5.209, 6.667, 22.075], [1.71, 8.142, 23.461], [6.96, 8.055, 19.83], [3.451, 1.746, 23.885], [10.456, 0.305, 22.355], [5.202, 4.138, 21.878], [10.456, 5.554, 22.362], [3.674, 3.512, 16.071], [5.212, 8.141, 23.465], [3.544, 5.26, 20.215], [8.749, 5.204, 18.219], [6.957, 0.303, 22.362], [3.432, 6.071, 16.546], [6.955, 1.743, 23.89], [6.968, 2.698, 19.993], [10.459, 9.437, 23.828], [1.707, 6.667, 22.073], [8.884, 7.824, 18.125], [8.65, 3.859, 19.756], [1.706, 1.418, 22.069], [3.362, 8.012, 19.959], [8.703, 2.89, 23.466], [1.61, 9.255, 19.814], [3.476, 0.062, 20.168], [5.214, 2.398, 18.193], [6.934, 1.242, 18.48], [7.044, 5.585, 16.52], [1.704, 2.889, 23.462], [6.962, 9.437, 23.838], [5.035, 7.816, 18.095], [8.742, 0.058, 18.186], [3.459, 6.997, 23.885], [6.938, 8.103, 16.679], [5.177, 5.18, 18.183], [5.223, 3.843, 19.756], [10.429, 1.701, 17.73], [3.48, 6.493, 18.54], [10.456, 1.742, 23.886], [3.457, 5.554, 22.36], [8.708, 6.668, 22.074], [3.438, 1.276, 18.456], [1.674, 3.787, 19.762], [8.706, 1.42, 22.073], [10.446, 6.487, 18.508], [0.032, 7.961, 19.978], [3.461, 9.44, 23.836], [10.46, 6.995, 23.889], [10.402, 2.717, 19.598], [8.8, 9.218, 19.769], [5.214, 9.388, 21.88], [5.207, 1.416, 22.076], [6.949, 5.285, 20.126], [8.71, 8.141, 23.463], [6.956, 5.553, 22.363], [10.414, 5.22, 20.211], [4.681, 8.46, 15.036], [3.456, 0.304, 22.359], [6.947, 4.186, 23.839], [1.713, 9.388, 21.875], [3.424, 2.722, 19.962], [5.203, 2.891, 23.464], [6.987, 0.06, 20.189], [10.415, 10.449, 20.322], [5.166, 9.07, 19.826], [8.698, 4.14, 21.881], [6.961, 6.993, 23.89], [1.704, 4.138, 21.879], [7.013, 6.66, 18.262], [10.449, 4.185, 23.836], [3.452, 4.188, 23.836], [10.317, 3.23, 16.411], [8.405, 4.206, 16.21], [8.594, 9.257, 16.382], [9.014, 4.927, 14.676], [1.754, 4.523, 16.298], [1.868, 2.619, 17.944], [3.356, 6.781, 14.69], [0.158, 0.057, 16.28], [1.565, 0.183, 18.376], [4.947, 5.424, 14.493], [1.877, 8.284, 15.104], [9.51, 8.175, 15.145], [5.236, 10.387, 18.285], [10.406, 6.508, 14.733], [5.446, 9.251, 16.472], [1.746, 5.282, 18.398], [6.801, 3.309, 15.701], [1.652, 8.05, 17.938], [0.162, 5.96, 16.581], [1.766, 5.531, 14.564], [6.771, 0.066, 16.201], [5.2, 4.511, 16.018], [3.366, 10.305, 16.604], [1.688, 9.438, 16.502], [8.406, 2.612, 17.9]]}, "structure_after_r2SCAN": {"cell_angstrom": [10.5, 10.5, 29.0], "elements": "O Si O O Si O O O Si O O O Si Si O O Si O O Si Si Si O O O O O O O Si Si O O Si O Si Si O Si O O O O O O O Si O O Si O Si O Si O Si O O O Si O O O Si O O Si Si O O O O O O Hf O O Hf O Hf O Hf O O Hf O O O O O O Hf O O Hf Hf O O Hf O Hf O O O O O O Hf Hf Hf O Hf O Hf Hf O Hf O O O O Hf O O O Hf Hf O O Hf O O O Hf O O Hf O O O Hf O O O Nb Sc O Sc O Sc O O O O O O Sc Nb O O O O O O Nb O Nb O", "tags": "111010011110011110000000011011011100110100001000111110100110100100001011222122221211212122112121111122112111112221121122112212211222121112221221111111111111111111111111", "positions_angstrom": [[0.466, 8.492, 12.227], [9.717, 9.492, 11.879], [5.98, 6.193, 8.968], [5.727, 4.44, 7.198], [4.129, 8.168, 11.561], [9.86, 3.636, 5.798], [4.069, 10.345, 7.536], [7.553, 7.859, 10.305], [0.706, 1.575, 11.725], [6.848, 3.893, 9.574], [5.635, 7.995, 12.185], [3.89, 1.062, 5.194], [5.192, 7.603, 5.982], [6.144, 1.163, 10.75], [0.957, 4.695, 9.854], [3.244, 5.711, 8.967], [1.649, 5.974, 9.104], [2.062, 2.992, 5.546], [9.553, 6.292, 5.956], [6.739, 4.906, 8.355], [4.602, 10.347, 5.991], [10.162, 10.208, 6.424], [0.714, 2.523, 7.734], [4.682, 3.587, 5.11], [3.867, 2.398, 7.452], [8.292, 8.999, 12.526], [2.216, 1.262, 12.178], [0.279, 1.008, 5.626], [8.944, 2.35, 9.051], [8.509, 8.654, 9.252], [3.622, 2.554, 5.833], [1.366, 7.237, 10.099], [4.85, 1.49, 11.68], [6.979, 8.703, 11.58], [6.201, 0.14, 6.159], [4.479, 6.776, 8.826], [1.315, 7.228, 11.715], [0.61, 1.409, 10.125], [4.22, 1.172, 8.478], [3.213, 0.954, 9.73], [7.399, 4.626, 5.222], [4.439, 8.884, 5.284], [8.222, 4.952, 7.669], [5.248, 6.187, 5.187], [5.686, 1.348, 9.18], [1.017, 6.368, 7.663], [5.783, 4.693, 5.605], [9.318, 7.638, 8.291], [0.479, 5.846, 12.151], [0.126, 4.486, 11.247], [3.581, 9.662, 11.715], [3.464, 0.725, 11.33], [10.159, 0.492, 12.352], [8.778, 4.847, 6.122], [6.504, 10.121, 10.982], [7.301, 9.563, 6.661], [8.658, 9.953, 5.883], [0.486, 3.143, 12.06], [2.914, 7.2, 12.208], [10.303, 7.266, 7.047], [7.435, 2.051, 11.162], [10.142, 0.188, 7.978], [4.367, 7.405, 7.352], [8.126, 3.155, 10.199], [7.586, 9.566, 8.264], [0.325, 8.695, 6.393], [10.347, 1.604, 8.745], [0.586, 2.57, 6.118], [9.052, 4.294, 10.899], [6.732, 8.081, 6.259], [9.492, 9.491, 10.255], [4.265, 7.875, 9.978], [8.711, 8.473, 21.701], [5.211, 5.75, 21.9], [1.712, 7.224, 23.286], [6.957, 7.174, 19.63], [3.453, 0.829, 23.709], [10.458, -0.612, 22.179], [5.204, 3.221, 21.703], [10.458, 4.637, 22.186], [3.72, 2.645, 15.921], [5.213, 7.224, 23.29], [3.572, 4.366, 20.034], [8.767, 4.334, 18.025], [6.959, -0.614, 22.187], [3.361, 5.229, 16.382], [6.957, 0.826, 23.715], [6.98, 1.816, 19.882], [10.461, 8.52, 23.653], [1.709, 5.75, 21.898], [8.899, 6.948, 17.936], [8.66, 2.996, 19.585], [1.708, 0.5, 21.894], [3.351, 7.128, 19.776], [8.705, 1.973, 23.29], [1.61, 8.373, 19.632], [3.503, -0.823, 19.967], [5.242, 1.546, 18.04], [6.95, 0.406, 18.405], [7.068, 4.734, 16.31], [1.706, 1.972, 23.287], [6.964, 8.52, 23.663], [5.015, 6.951, 17.908], [8.675, -0.824, 17.988], [3.461, 6.08, 23.709], [6.93, 7.266, 16.53], [5.19, 4.31, 17.981], [5.238, 2.986, 19.588], [10.428, 0.827, 17.584], [3.493, 5.611, 18.371], [10.458, 0.825, 23.711], [3.459, 4.637, 22.184], [8.71, 5.75, 21.899], [3.452, 0.423, 18.288], [1.683, 2.902, 19.59], [8.708, 0.503, 21.897], [10.451, 5.608, 18.342], [0.042, 7.073, 19.805], [3.463, 8.522, 23.661], [10.462, 6.078, 23.714], [10.418, 1.834, 19.426], [8.798, 8.325, 19.58], [5.216, 8.471, 21.704], [5.209, 0.499, 21.901], [6.957, 4.383, 19.944], [8.712, 7.224, 23.287], [6.958, 4.636, 22.188], [10.403, 4.325, 20.037], [4.617, 7.553, 14.846], [3.458, -0.614, 22.184], [6.949, 3.268, 23.664], [1.715, 8.471, 21.7], [3.428, 1.834, 19.784], [5.205, 1.974, 23.289], [6.979, -0.839, 20.037], [10.406, 9.565, 20.119], [5.166, 8.198, 19.623], [8.7, 3.223, 21.706], [6.963, 6.076, 23.715], [1.706, 3.221, 21.704], [7.026, 5.813, 18.047], [10.451, 3.268, 23.66], [3.454, 3.271, 23.661], [10.319, 2.357, 16.253], [8.478, 3.375, 16.012], [8.555, 8.41, 16.139], [9.071, 4.098, 14.49], [1.785, 3.673, 16.121], [1.874, 1.746, 17.767], [3.363, 5.892, 14.54], [0.141, -0.838, 16.119], [1.585, -0.686, 18.185], [4.965, 4.552, 14.346], [1.752, 7.359, 14.931], [9.422, 7.318, 14.884], [5.299, 9.53, 18.06], [10.483, 5.739, 14.582], [5.419, 8.405, 16.233], [1.75, 4.414, 18.251], [6.86, 2.445, 15.522], [1.633, 7.205, 17.749], [0.193, 5.107, 16.408], [1.795, 4.618, 14.363], [6.722, -0.895, 15.731], [5.264, 3.605, 15.845], [3.372, 9.407, 16.402], [1.68, 8.567, 16.318], [8.423, 1.743, 17.778]]}, "run_times": ["melt and quench of 2 cells with the learned potential PET-MAD, 64 runs (168 atoms): 2,104 to 5,550 s each on 4 vCPUs (AMD EPYC, Intel Xeon).", "r²SCAN relaxation, 128 runs (168 atoms): 101 to 1,248 s each on 16 vCPUs (AMD EPYC, Intel Xeon).", "HSE06 single point, 4 runs (168 atoms): 422 to 907 s each on 16 vCPUs (AMD EPYC, Intel Xeon)."]}